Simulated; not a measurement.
{"formula": "CsGd2F7", "space_group": "Cmmm", "property": "Bader charges", "method": {"name": "r²SCAN, with Bader's analysis of the density", "program": "our DFT code", "known_error": "In our tests on over 100 crystals, our DFT code's and VASP's mean charges of an element differed by 0.01 e in the median, and by about 0.3 e at most, in perchlorates, where our DFT code's match a calculation with all the electrons."}, "notes": ["A Bader charge is not an oxidation state: in a salt it's usually smaller, and in an alloy it also counts how the atoms share the space.", "Our own script averages the atoms' charges, and gives any maximum of the density on a bond between two like atoms of a non-metal or metalloid to those atoms.", "The remaining notes are on the crystal's structure and ground state.", "The gap of a halide in r²SCAN is typically 25 to 35% too narrow, by our tests.", "r²SCAN can choose the wrong magnetic order, or give one to a crystal that really has none."], "caution": "The crystal's structure or ground state is in some doubt; see the notes after the results.", "structure": {"cell": {"a": 7.139, "b": 11.686, "c": 4.47}, "sites": [["Cs", "2a", 0, 0, 0], ["Gd", "4j", 0, 0.3077, 0.5], ["F", "2c", 0.5, 0, 0.5], ["F", "4i", 0, 0.2949, 0], ["F", "8q", 0.1889, 0.1475, 0.5]], "relaxed_in": "r²SCAN", "starting_structure": "a calculated one, made by putting other elements into a structure from the Materials Project or the Crystallography Open Database and relaxing it with the learned potential PET-OMat"}, "values": {"mean_charges_e": {"Cs": 0.94, "Gd": 2.35, "F": -0.81}, "mean_basin_volumes_Å3": {"Cs": 36.4, "Gd": 14.2, "F": 16.8}}, "ground_state": {"method": "r²SCAN", "program": "our DFT code", "energy_above_hull_meV_per_atom": 27, "magnetic_order": "antiferromagnetic", "kind_of_order_is_decided_in_this_method": false}, "notes_on_the_results": {"notes": ["The basins leave out 2% of the cell, where the density is under 0.001 electrons per bohr³.", "The remaining notes are on the crystal's structure and ground state.", "The magnetic order is undecided, since the lowest states are too close to rank with confidence.", "The gap depends on the order: in r²SCAN and on the same k-points, another state, with a net moment of 14.0 μB per formula unit, has a gap that is 0.11 eV narrower."]}, "run_times": {"this_property": ["Our DFT code, r²SCAN single point with Bader charges (20 atoms, 128 k-points, spin-polarised): 26 s on 16 vCPUs (AMD EPYC)."]}}